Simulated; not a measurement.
{"formula": "La8RuCu2", "space_group": "C2/m", "property": "plasma frequency and Fermi velocity", "method": {"name": "r²SCAN", "program": "The DFT code and BoltzTraP2 26.3.1", "known_error": "In our tests on 28 metals, its plasma frequencies missed the measured ones by 13% in the median and were mostly too high, most of all in the magnets Fe and FeSn, at 1.7 and 2.6 times the measured."}, "notes": ["BoltzTraP2 interpolated the bands from 1400 irreducible k-points. The sums over the Fermi surface are at 300 K, without spin–orbit coupling. The plasma frequency is Drude's, unscreened. All electrons are taken to have one mean free path λ, which isn't calculated. Correlations that make electrons heavier are left out."], "values": {"plasma_frequency_eV": 2.42, "rms_fermi_velocity_1e5_m_per_s": 2.62, "resistivity_times_mean_free_path_1e-16_ohm_m2": 24.2, "lowest_plasma_frequency_eV": 1.89, "highest_plasma_frequency_eV": 2.72, "resistivity_times_mean_free_path_along_best_axis_1e-16_ohm_m2": 20.2, "resistivity_times_mean_free_path_along_worst_axis_1e-16_ohm_m2": 38.2}, "structure": {"cell": {"a": 17.852, "b": 4.974, "c": 7.376, "beta": 92.55}, "sites": [["La", "4i", 0.0911, 0, 0.4626], ["La", "4i", 0.1516, 0, 0.982], ["La", "4i", 0.2876, 0, 0.6633], ["La", "4i", 0.4806, 0, 0.2234], ["Ru", "2a", 0, 0, 0], ["Cu", "4i", 0.3085, 0, 0.2675]], "relaxed_in": "r²SCAN", "starting_structure": "a calculated one from the Alexandria database"}, "ground_state": {"method": "r²SCAN", "program": "dft", "energy_above_hull_meV_per_atom": 66, "magnetic_order": "none"}, "notes_on_the_results": {"notes": ["The plasma frequency is 2.72 eV along b, 2.57 at 20° from c and 1.89 at 20° from the normal to the bc plane, with a root mean square of 2.42. On their own k-mesh, these sums have 0.97 states per eV and atom at the Fermi level.", "The resistivity times λ is 20.2 × 10⁻¹⁶ Ω m² along b, 20.7 at 20° from c and 38.2 along [101], with a harmonic mean of 24.2."]}, "run_times": {"this_property": ["r²SCAN single point with band energies, 8 runs (11 atoms, 162 k-points): from 17 s (bands at 205 k-points) to 49 s (bands at 700 k-points) on 16 vCPUs (AMD EPYC), summing to 4.8 min.", "BoltzTraP2, band interpolation and Boltzmann transport, 4 runs (11 atoms): from 3 s (9 bands, 69 irreducible k-points) to 13 s (10 bands, 1,400 irreducible k-points) on 4 vCPUs (AMD EPYC), summing to 24 s.", "Together these used 78 vCPU-minutes."]}}